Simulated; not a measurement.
{"step": "Ru(EtCp)2* → Ru(EtCp)* + (EtCp)*", "covered_by": "CH3*, 4 in the cell, or 2.5 a nm²", "abbreviations": {"EtCp": "ethylcyclopentadienyl, C7H9"}, "face": "RuAl(100)", "about": "Part of a network of reactions for the thermal atomic layer deposition of RuAl on itself. The slab was cut from the crystal at rev-vdW-DF2's lattice (a = 2.993 Å), and is 8.8 Å thick, with its lowest 57% of atoms held and Al outermost. In rev-vdW-DF2 it had the lowest surface energy of 8 endings of 5 low-index faces that aren't polar, each in its smallest cell, at chemical potentials midway between those of the film's equilibria with its two neighbouring solids. In rev-vdW-DF2's tests of this slab with Cl, CO and an adatom, a finer k-mesh than the energies' moved an energy of adsorption by up to 0.02 eV (0.9%), a wider cell (where the site was the same) by 0.02 eV (0.9%), and more held layers by 0.02 eV (1.2%), where the percentages are of those energies' mean size.", "method": "Plane-wave PAW DFT in our DFT code. rev-vdW-DF2 made the structures and vibrations, from starts that learned potentials proposed, and r²SCAN+rVV10, optB88-vdW and RPBE are single points on those structures. optB88-vdW is close kin to rev-vdW-DF2, so their agreement shows little. RPBE has no dispersion, so it binds large fragments too weakly, to the slab and to each other. A star marks what is adsorbed. Energies are electronic, with no zero-point energy unless they say so. PET-MAD ran with D3 dispersion. The slab is Al72Ru54, with its lowest 72 atoms held, in a cell of 1.61 nm² by 30 Å, with a dipole correction. Its k-mesh is 2×2 shifted for structures and 3×3 for energies, which are extrapolated from a Gaussian smearing of 0.2 eV. Each energy had a search for lower electronic states. rev-vdW-DF2's also tested for a magnet, and the other methods have spin only where it found one. In a bond or a structure the slab's atoms are marked (s) and the layer's (l), and z is from the slab's highest atom under the layer alone. Atoms count as bonded within 1.22 times the sum of their covalent radii plus 0.1 Å, and hollows of different stacking aren't told apart. Wavenumbers are with the slab held still, so by the reduced mass the stretch of a bond to one of its atoms is too low, by up to about half where that atom is much the lighter. The layer is held still too, so the stretch of a heavy atom's bond to one of its light atoms can be several times too low. The layer's copies are spectators, and whatever the equation names is added to them. Every structure has that same count, which stay whole on the slab but are arranged anew, and its energy is taken against the layer alone, as its own search arranged it, which needn't be the lowest way. What is added can squeeze the spectators into the rest of a small cell, which can cost more than on a wide face at this coverage. Only a metal atom that is added, bare or in a complex, may bond to spectators, and not if one of its ligands is their like. Any other bond to one counts as another species, and so as another step. Whether such a layer would form, or last at a process's temperature, isn't tested here. Each reactant and product is at its lowest found, in a cell of its own with the whole layer. But Ru(EtCp)2* was sought by landing the free molecule, so a lower form may lie behind a barrier. A path may pass through such a form, and the values still count from the given one.", "the_layer_alone_in_rev-vdW-DF2": {"copies_by_their_bonds": {"C to 1 Al": 4}}, "search": "The learned potential PET-MAD began 32 scans, and refined the lowest. DFT tried 3 of its lowest paths, and a lower one may exist. Moves between sites, of the spectators too, are taken to be faster than the step.", "known_errors": ["Against 15 barriers of small molecules on Ru, Rh, Ir and NiAl, derived from measurements (three are those of functionals that match molecular beams, one of them RPBE), the mean absolute error was 0.41 eV (46% of the mean size) in rev-vdW-DF2, 0.50 (55%) in r²SCAN+rVV10, 0.35 (39%) in optB88-vdW and 0.16 (18%) in RPBE. On average rev-vdW-DF2 put the 7 from the gas 0.56 eV (77%) too low, the 5 splittings on the surface 0.29 eV (31%) too low and the 3 recombinations 0.28 eV (22%) too high. In rev-vdW-DF2, 29 differences between them of over 0.2 eV (0.87 on average) were 58% off, and 86% had the right sign. So rev-vdW-DF2 missed our pass mark (0.2 eV and 25%, with differences under 50% off and 85% right in sign). RPBE met it. Trends between faces are barely tested. No measured case had a halogen, a precursor or a large ligand, or was on Mo or a silicide.", "In all 26 whole reactions that were checked against tabulated enthalpies (of metal halides, carbonyls and RuO₄), all four methods put the way from the gaseous precursor to the film too far uphill, by a mean 1.6 to 1.9 eV a molecule (47% to 57% of the mean size). Their spread doesn't show this error, and how it's shared among the steps is unknown.", "That check is of clean faces. Among spectators only two values were checked, water's binding among O on Ru and CO's barrier to burning among O on Rh (with 0.44 of a layer, against the measured 0.5), and the mean absolute error was 0.18 eV (20% of the mean size) in rev-vdW-DF2, 0.33 (37%) in r²SCAN+rVV10, 0.18 (21%) in optB88-vdW and 0.27 (30%) in RPBE. These are too few for a pass.", "A lower arrangement may exist. A fragment that is no step's reactant has seldom had such a start.", "Of 161 random states and tops on covered faces, a search twice as long from another seed found one lower by over 0.1 eV for 29 (18%), by 1.12 eV at most, and only a higher one for 25. It found one for 1 of the 2 that had none.", "In 14 random cases with no spin in the narrower cells, VASP's r²SCAN+rVV10 gave the saddles' heights over their two ends within 0.008 eV of this program's on average (1.0% of their mean size), and 0.04 eV at worst."], "outcome": "The top is a saddle that was converged on DFT's forces, with a negative curvature along its mode. DFT relaxations from its two sides gave the structures before and after it. Those could stop at 0.05 eV/Å, so either may be a shelf and no true minimum. It's the highest point of a path of several stages, not all of which DFT followed.", "top_above_the_reactants_eV": {"covered": {"r²SCAN+rVV10": 2.52, "optB88-vdW": 2.27, "RPBE": 2.61}}, "top_above_the_free_molecule_eV": {"covered": {"r²SCAN+rVV10": 1.39, "optB88-vdW": 1.02, "RPBE": 2.92, "signs": "agree"}}, "rates": {"about": "By transition-state theory, at kT/h over the highest in free energy of the top and the two sides, with no tunnelling, diffusion or count of equivalent paths. Where two fragments meet, a constant is per site, and is to be multiplied by both coverages. The adsorbate's atoms vibrate harmonically on a rigid slab, with imaginary modes and those under 50 cm⁻¹ raised to that, which understates the entropy of what is loosely bound. They leave out the layer's own vibrations and the entropy of its arrangements. The products apart have no energy here, so no rise to them is counted.", "°C": [200, 300, 400], "forward": {"rev-vdW-DF2_zero_point_change_to_the_top_eV": -0.15, "rev-vdW-DF2_prefactor_over_the_top_at_300_°C_per_s": "8.7e+11", "log10_rate_constant_per_s": {"rev-vdW-DF2": [-11.4, -7.3, -4.4], "r²SCAN+rVV10": [-13.4, -8.9, -5.8], "optB88-vdW": [-10.6, -6.7, -3.9], "RPBE": [-14.3, -9.7, -6.5], "range": [3.7, 3.0, 2.6], "range_without_RPBE": [2.8, 2.2, 1.9]}}, "from_the_gas": {"about": "Of an ideal gas that is trapped at every collision, and then either leaves or takes this step, on 15 sites a nm². It assumes a free way to where the path begins, which may be a ready hole in the layer, so the real chance may be orders of magnitude lower.", "collisions_per_site_and_s_at_10_Pa": [4800.0, 4300.0, 4000.0], "log10_chance_per_collision_if_the_way_in_is_free": {"rev-vdW-DF2": [-18.3, -16.0, -14.3], "r²SCAN+rVV10": [-19.5, -16.9, -15.1], "optB88-vdW": [-15.6, -13.7, -12.4], "RPBE": [-35.8, -30.4, -26.6], "range": [20.2, 16.7, 14.2], "range_without_RPBE": [3.9, 3.2, 2.7]}}}, "in_rev-vdW-DF2": {"apart": {"Ru(EtCp)2*": "no bond to the slab"}, "along_the_path": {"before": {"eV_against_the_top_on_the_structures_mesh": -0.66, "parting_Ru1–C28_Å": 2.39, "bonded": "C to 1 Al (×3); Ru to a spectator's H"}, "top": {"eV_against_the_top_on_the_structures_mesh": 0.0, "parting_Ru1–C28_Å": 2.81, "bonded": "C to 1 Al (×3); Ru to a spectator's C"}, "after": {"eV_against_the_top_on_the_structures_mesh": -0.21, "parting_Ru1–C28_Å": 3.03, "bonded": "C to 1 Al (×3)"}}, "at_the_top": {"bonds_to_the_slab_Å": {"C26–Al(s)": [2.13], "C28–Al(s)": [2.05], "C30–Al(s)": [2.1]}, "own_bonds_Å": {"C2–C6": 1.53, "Ru1–C9": 2.13, "C6–C9": 1.5, "Ru1–C10": 2.13, "C9–C10": 1.44, "Ru1–C12": 2.11, "C10–C12": 1.44, "Ru1–C14": 2.14, "C12–C14": 1.44, "Ru1–C16": 2.12, "C9–C16": 1.45, "C14–C16": 1.43, "C18–C22": 1.54, "C22–C25": 1.5, "C25–C26": 1.46, "C26–C28": 1.55, "Ru1–H29": 1.83, "C28–H29": 1.18, "C28–C30": 1.57, "C25–C32": 1.38, "C30–C32": 1.49}, "bader_charge_e": -1.48, "bader_charges_e": {"Ru1": 0.58, "C2": 0.03, "C6": 0.07, "C9": -0.07, "C10": -0.1, "C12": -0.09, "C14": -0.09, "C16": -0.09, "C18": 0.03, "C22": 0.05, "C25": -0.08, "C26": -0.51, "C28": -0.56, "C30": -0.53, "C32": -0.24}, "work_function_eV": {"the_layer_alone": 4.22, "with_it": 3.31}, "wavenumbers_cm-1": "22 45 46 50 63 81 82 93 95 122 151 160 172 204 221 229 257 263 362 369 378 420 422 434 455 500 544 562 571 615 616 640 740 762 767 793 797 804 810 823 824 842 869 880 889 905 954 965 968 989 1003 1023 1029 1032 1043 1044 1061 1134 1174 1183 1201 1214 1225 1249 1262 1287 1296 1318 1341 1354 1355 1361 1375 1417 1418 1440 1442 1449 1449 1454 1499 2206 2857 2902 2935 2941 2942 2950 2961 2967 3005 3009 3012 3020 3093 3116 3120 3131 3138", "to_the_nearest_spectators_Å": ["Ru1–C(l) 2.40", "Ru1–H(l) 2.46", "H33–C(l) 2.61"]}}, "notes": ["In RPBE the reactant lies above the free molecule at this structure, so barriers and rates from that state mean little there."], "doubts": ["Some of these results are doubtful; see the notes after them."], "notes_on_the_results": {"doubts": ["On a rigid slab the saddle has no imaginary mode, so its lowest one is left out of the rates."]}, "run_times": ["a search for a fragment's layers with the learned potential PET-MAD (214 atoms): 13,337 s on 16 vCPUs (Intel Xeon).", "anneals by molecular dynamics, and relaxations with a learned potential, and not DFT (142 atoms): 139 s on one shared H100.", "relaxations with a learned potential, and not DFT (142 atoms): 1 s on one shared H100.", "rev-vdW-DF2 relaxation of a slab in our DFT code, 4 runs (142 atoms): 160 to 720 s each on 16 vCPUs (AMD EPYC, Intel Xeon).", "rev-vdW-DF2 single point on a slab in our DFT code, with a search for lower electronic states, 4 runs (142 to 175 atoms): 152 to 463 s each on 16 vCPUs (AMD EPYC, Intel Xeon).", "a search for a fragment's poses with the learned potential PET-MAD (159 atoms): 1,028 s on 16 vCPUs (AMD EPYC).", "a search for a step's saddles with the learned potential PET-MAD, 2 runs (159 to 175 atoms): 3,900 to 8,593 s each on 16 vCPUs (AMD EPYC, Intel Xeon).", "a search for a fragment's poses among spectators with the learned potential PET-MAD (175 atoms): 1,194 s on 16 vCPUs (Intel Xeon).", "rev-vdW-DF2 search for a saddle and its ends in our DFT code, with the learned potential PET-MAD choosing the steps (175 atoms): 3,508 s on 16 vCPUs (AMD EPYC).", "r²SCAN+rVV10 single point on a slab in our DFT code, with a search for lower electronic states, 2 runs (142 to 175 atoms): 611 to 779 s each on 16 vCPUs (Intel Xeon).", "optB88-vdW single point on a slab in our DFT code, with a search for lower electronic states, 2 runs (142 to 175 atoms): 136 to 195 s each on 16 vCPUs (AMD EPYC, Intel Xeon).", "RPBE single point on a slab in our DFT code, with a search for lower electronic states, 2 runs (142 to 175 atoms): 81 to 324 s each on 16 vCPUs (AMD EPYC, Intel Xeon).", "rev-vdW-DF2 force constants of an adsorbate by finite differences in our DFT code, 6 runs (175 atoms): 999 to 2,400 s each on 16 vCPUs (AMD EPYC, Intel Xeon)."]}